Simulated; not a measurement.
{"formula": "CaScSb", "space_group": "I4/mmm", "property": "a calculation that gave no result", "of": {"calculation": "magnetocrystalline anisotropy", "settings": {"functional": "r2SCAN", "self-consistent": false}}, "method": {"name": "magnetocrystalline anisotropy, for the crystal as relaxed in r²SCAN+rVV10", "program": "dft"}, "notes": ["The remaining notes are on the crystal's structure and ground state.", "r²SCAN+rVV10 can give a metal moments that are too large, or that the real one lacks, and can choose the wrong order."], "caution": "The crystal's structure or ground state is in some doubt; see the notes after the results.", "structure": {"cell": {"a": 4.506, "c": 16.161}, "sites": [["Ca", "4e", 0, 0, 0.1716], ["Sc", "4c", 0, 0.5, 0], ["Sb", "4e", 0, 0, 0.3712]], "relaxed_in": "r²SCAN+rVV10", "starting_structure": "a calculated one, made by putting other elements into a structure from the Materials Project or the Crystallography Open Database and relaxing it with the learned potential PET-OMat"}, "ground_state": {"method": "r²SCAN+rVV10", "program": "dft", "energy_above_hull_meV_per_atom": 0, "magnetic_order": "ferromagnetic", "kind_of_order_is_decided_in_this_method": false}, "notes_on_the_results": {"notes": ["The anisotropy is not settled, since the spins' response to spin–orbit coupling could not be solved.", "The remaining notes are on the crystal's structure and ground state.", "The magnetic order is undecided, since the lowest states are too close to rank with confidence."]}, "run_times": {"this_calculation": ["r²SCAN single point with force-theorem magnetic anisotropy, stopped by an error (6 atoms, 243 k-points, spin-polarised): 16 s on 16 vCPUs (AMD EPYC)."]}}